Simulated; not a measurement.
{"formula": "ScTi2Ga4", "space_group": "I4/mmm", "property": "a calculation that gave no result", "of": {"calculation": "magnetocrystalline anisotropy", "settings": {"functional": "r2SCAN", "self-consistent": false}}, "method": {"name": "magnetocrystalline anisotropy, for the crystal as relaxed in r²SCAN", "program": "dft"}, "notes": ["The remaining notes are on the crystal's structure and ground state.", "r²SCAN can give a metal moments that are too large, or that the real one lacks, and can choose the wrong order."], "structure": {"cell": {"a": 6.552, "c": 5.484}, "sites": [["Sc", "2a", 0, 0, 0], ["Ti", "4d", 0, 0.5, 0.25], ["Ga", "8h", 0.3014, 0.3014, 0]], "relaxed_in": "r²SCAN", "starting_structure": "a calculated one from the Materials Project"}, "ground_state": {"method": "r²SCAN", "program": "dft", "energy_above_hull_meV_per_atom": 0, "magnetic_order": "antiferromagnetic"}, "notes_on_the_results": {"notes": ["The anisotropy is not settled, since the spins' response to spin–orbit coupling could not be solved."]}, "run_times": {"this_calculation": ["r²SCAN single point with force-theorem magnetic anisotropy, stopped by an error (14 atoms, 224 k-points, spin-polarised): 51 s on 16 vCPUs (Intel Xeon)."]}}